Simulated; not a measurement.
{"formula": "HfCoGa2", "space_group": "I4mm", "property": "plasma frequency and Fermi velocity", "method": {"name": "r²SCAN", "program": "The DFT code and BoltzTraP2 26.3.1", "known_error": "In our tests on 28 metals, its plasma frequencies missed the measured ones by 13% in the median and were mostly too high, most of all in the magnets Fe and FeSn, at 1.7 and 2.6 times the measured."}, "notes": ["BoltzTraP2 interpolated the bands from 261 irreducible k-points. The sums over the Fermi surface are at 300 K, without spin–orbit coupling. The plasma frequency is Drude's, unscreened. All electrons are taken to have one mean free path λ, which isn't calculated. Correlations that make electrons heavier are left out."], "structure": {"cell": {"a": 12.147, "c": 8.051}, "sites": [["Hf", "2a", 0, 0, 0], ["Hf", "2a", 0, 0, 0.4637], ["Hf", "8c", 0.2006, 0.2006, 0.5814], ["Hf", "8d", 0.2807, 0, 0.0694], ["Co", "4b", 0, 0.5, 0.3433], ["Co", "8c", 0.1627, 0.1627, 0.9266], ["Co", "8d", 0.2162, 0, 0.433], ["Ga", "8c", 0.1317, 0.1317, 0.2376], ["Ga", "8d", 0.1617, 0, 0.7445], ["Ga", "8d", 0.3838, 0, 0.5939], ["Ga", "16e", 0.1399, 0.3516, 0.3328]], "relaxed_in": "r²SCAN", "starting_structure": "a measured one from the Crystallography Open Database"}, "values": {"plasma_frequency_eV": 1.24, "rms_fermi_velocity_1e5_m_per_s": 1.52, "resistivity_times_mean_free_path_1e-16_ohm_m2": 54.0, "lowest_plasma_frequency_eV": 0.92, "highest_plasma_frequency_eV": 1.37, "resistivity_times_mean_free_path_along_best_axis_1e-16_ohm_m2": 45.6, "resistivity_times_mean_free_path_along_worst_axis_1e-16_ohm_m2": 85.7}, "ground_state": {"method": "r²SCAN", "program": "dft", "energy_above_hull_meV_per_atom": 0, "magnetic_order": "none"}, "notes_on_the_results": {"notes": ["The plasma frequency is 1.37 eV in the ab plane and 0.92 along c, with a root mean square of 1.24. On their own k-mesh, these sums have 0.38 states per eV and atom at the Fermi level.", "The resistivity times λ is 45.6 × 10⁻¹⁶ Ω m² in the ab plane and 85.7 along c, with a harmonic mean of 54.0."]}, "run_times": {"this_property": ["r²SCAN single point with band energies, 7 runs (40 atoms, 96 k-points): from 59 s (bands at 26 k-points) to 8.1 min (bands at 320 k-points) on 16 vCPUs (AMD EPYC), summing to 32 min.", "BoltzTraP2, band interpolation and Boltzmann transport, 4 runs (40 atoms, 13 bands): from 2 s (46 irreducible k-points) to 5 s (261 irreducible k-points) on 4 vCPUs (AMD EPYC), summing to 15 s.", "Together these used 8.4 vCPU-hours."]}}